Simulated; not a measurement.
{"formula": "Lu5In3", "space_group": "P6_3/mcm", "property": "relaxed structure and ground state", "method": {"name": "PBE+D3", "program": "dft", "in_general": "The crystal is relaxed with density functional theory in a plane-wave PAW code, using PBE+D3, with spin. That is PBE, a GGA functional, with the D3(BJ) correction for dispersion forces. DFT starts from a learned potential's guess (PET-MAD or PET-OMat) where that lies near the starting structure, and from the starting structure too where the guess goes far. A few collinear magnetic orders are tried wherever a moment survives, and the relaxation keeps the starting symmetry unless such an order lowers it. All this is at 0 K, for perfectly ordered crystals, without zero-point energy, spin–orbit coupling or a Hubbard U."}, "values": {"volume_Å3_per_atom": 26.23, "density_g_per_cm3": 9.65, "formation_energy_eV_per_atom": -0.349, "band_gap_eV": 0.0, "magnetic_order": "none"}, "structure": {"cell": {"a": 8.79, "c": 6.272}, "sites": [["Lu", "4d", "1/3", "2/3", 0], ["Lu", "6g", 0.2339, 0, 0.25], ["In", "6g", 0.5982, 0, 0.25]], "relaxed_in": "PBE+D3", "starting_structure": "a calculated one from the Materials Project", "before_relaxation": {"space_group": "P6_3/mcm", "cell": {"a": 8.863, "c": 6.501}, "sites": [["Lu", "4d", "1/3", "2/3", 0], ["Lu", "6g", 0.2491, 0, 0.25], ["In", "6g", 0.6073, 0, 0.25]]}}, "notes_on_the_results": {"notes": ["Relaxed Lu₅In₃: space group P6_3/mcm, 16 atoms in the primitive cell, 26.23 Å³ per atom, 9.65 g/cm³", "Neighbours: Lu1 has 6 In at 3.11 Å and 8 Lu (2 at 3.14 and 6 at 3.79 Å). Lu2 has 5 In (2 at 3.07, 1 at 3.20 and 2 at 3.47 Å) and 10 Lu (2 at 3.56, 4 at 3.75 and 4 at 3.79 Å). In has 9 Lu at 3.07 to 3.47 Å and 2 In at 3.58 Å.", "Formation energy: −0.349 eV per atom, from hcp Lu (space group P6_3/mmc) and fcc In (space group Fm-3m, not its usual form).", "Magnetism: no moments. No lower state came from starting with parallel or opposed spins.", "Band gap (PBE+D3): none, so it is a metal. The density of states at the Fermi level, averaged over about 0.1 eV, is 1.16 per eV per atom."]}, "run_times": {"this_calculation": ["PBE+D3 single point, 11 runs (16 atoms): from 8 s (96 k-points, light settings) to 72 s (96 k-points, spin-polarised, light settings) on 4 vCPUs (AMD EPYC), summing to 5.6 min.", "PBE+D3 single point, 6 runs (spin-polarised, light settings): from 21 s (32 atoms, 48 k-points) to 88 s (16 atoms, 96 k-points) on 16 vCPUs, summing to 4.7 min.", "PBE+D3 relaxation, 2 runs (16 atoms): 12 s (150 k-points, 5 steps) and 15 s (288 k-points, 4 steps) on 16 vCPUs (AMD EPYC).", "PBE+D3 single point with band energies (16 atoms, 175 k-points, bands at 78 k-points): 20 s on 16 vCPUs (Intel Xeon).", "s-dftd3, D3 dispersion energies at several volumes (16 atoms): 2 s on 4 vCPUs (AMD EPYC).", "Together these used 1.8 vCPU-hours."]}}